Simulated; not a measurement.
{"material": "amorphous Dy₀.₈Al₀.₂O₁.₅ on monolayer MoS₂", "family": "amorphous insulators on monolayer channels", "design": {"channel": "MoS2", "host": "Dy", "guest": "Al", "share": 0.2, "nitrogen": 0}, "what": "one periodic stack of amorphous Dy₀.₈Al₀.₂O₁.₅ and monolayer MoS₂, with two interfaces", "formula": "Al9Dy35Mo12H8O70S24", "method": "A stack is periodic, with one perfect trigonal prismatic sheet of 12 formula units between the two faces of a film of the insulator. The film was melted and quenched alone by the learned potential PET-MAD, with every mass set to 25 u, and four hydrogens on each face, which extra anions balance (two H₂O in an oxide). Restraints kept it within 21 Å, the anions apart, and each hydrogen on an anion near its face. That potential, with D3's dispersion, laid the sheet on the film and set the stack's height. Then r²SCAN+rVV10 relaxed its atoms for up to about eight steps at Γ, and r²SCAN at one other k-point lined up the sheet and the film's middle by the potentials at their atoms. The insulator's edges are medians over 6 cells of the glass alone, which PET-MAD quenched and r²SCAN relaxed. They are from PBE0 with 1/ε∞ of exact exchange, in one snapshot of PET-MAD's zero-point and 300 K vibrations. The sheet is cut from the 2H crystal, as r²SCAN+rVV10 relaxes that. Its edges are the free sheet's in HSE06, each moved as spin–orbit coupling moves r²SCAN's. The code is our DFT code, but for the crystal, the spin–orbit shifts and the glass's ε∞, which are VASP's.", "check_against_measurements": {"summary": "This method failed its check, against 20 barriers for holes by photoemission on MoS₂ and WS₂ of one or more layers. A change of insulator was 1.31 eV off (root mean square), where 0.5 was allowed and predicting no change gives 1.28. The values were 1.0 eV off, and the worst, one each of TiO₂ and ZnO, 2.5 eV. Three changes of channel on silica were 0.95 eV off, against 0.57. Six conduction edges by internal photoemission were from 0.4 eV too low to 1.4 eV too high. These figures are from before hydrogen was tethered to the anions in the melt. The channel's gap, which the barrier for electrons subtracts, is unchecked, as are the density, the permittivity and the bonds.", "properties": {}}, "known_limit": "Where our DFT code holds a lanthanide's 4f shell in the core, it uses pslibrary's PAW files with an added f projector. That projector was set by agreement with VASP, so a repeat in VASP isn't wholly independent.", "caveats": ["The barriers rest on the dipoles of the film's faces, which the potential and the assumed amount of hydrogen set, and the standard errors leave that out. The potential feels no long-range field, and nothing keeps a film unpolarised. So a stack's barriers are for the film's middle, between faces whose own can differ by 2 eV. An insulator that is grown on a sheet may meet it quite differently, and its screening of the sheet's gap isn't included.", "A stack has a gap if r²SCAN gives it over 0.3 eV at its one k-point. The others are averaged in, and the mean is unsound if they are the majority.", "The learned potential treated Dy as Y. DFT has Dy with its 4f shell in the core, so the edges leave out any 4f levels.", "By our own rule, a cell is partly crystallised if its cations' strongest Bragg peak is over half a perfect crystal's. Glassy ones have 0.15 to 0.4 of it, and some lie between.", "The hybrid's gaps of these glasses can miss those of real films by about 2 eV either way. Silica's is 9.9 eV against a measured 8.9 (Afanas'ev and Stesmans, 2000).", "The quick quench leaves defects in some films, such as molecules of water, or silicon with under four anions."], "this_stack": {"electron_barrier_ev": 3.51, "hole_barrier_ev": 0.134, "r2scan_gap_at_one_k_point_ev": 1.109}, "mean_of_all_stacks": {"electron_barrier_ev": 3.401, "hole_barrier_ev": 0.244, "percent_with_a_gap": 100.0}, "partly_crystallised": false, "strongest_bragg_peak_of_the_cations": 0.278, "closest_pair_across_without_hydrogen": {"atoms": "S–O", "angstrom": 2.75}, "hydrogens_on_no_anion": 0, "oxygens_with_two_or_more_hydrogens": 0, "quench_ps": 14.7, "structure_from_learned_potential": {"lattice_angstrom": [[11.0, 0.0, 0.0], [-5.5, 9.526, 0.0], [0.0, 0.0, 24.084]], "sites_fractional": [["Mo", 0.1924, 0.6592, 0.0616], ["S", 0.8586, 0.3255, 0.9972], ["S", 0.8599, 0.3282, 0.1266], ["Mo", 0.3596, 0.9923, 0.0619], ["S", 0.0247, 0.659, 0.9969], ["S", 0.0254, 0.6598, 0.1256], ["Mo", 0.1907, 0.1583, 0.061], ["S", 0.8575, 0.8271, 0.9971], ["S", 0.8602, 0.826, 0.1267], ["Mo", 0.3588, 0.4921, 0.0617], ["S", 0.024, 0.1588, 0.9972], ["S", 0.027, 0.1609, 0.1266], ["Mo", 0.5264, 0.827, 0.0632], ["S", 0.1924, 0.4914, 0.9974], ["S", 0.1925, 0.4934, 0.1264], ["Mo", 0.528, 0.326, 0.0606], ["S", 0.1922, 0.9915, 0.9967], ["S", 0.1892, 0.9898, 0.1246], ["Mo", 0.6935, 0.6595, 0.0621], ["S", 0.3592, 0.3256, 0.9969], ["S", 0.3615, 0.3248, 0.124], ["Mo", 0.8602, 0.9933, 0.0628], ["S", 0.526, 0.6603, 0.9984], ["S", 0.5254, 0.6584, 0.1269], ["Mo", 0.6938, 0.1612, 0.0626], ["S", 0.3614, 0.8268, 0.9977], ["S", 0.3581, 0.8259, 0.1268], ["Mo", 0.859, 0.492, 0.0611], ["S", 0.527, 0.1585, 0.9972], ["S", 0.5262, 0.16, 0.1264], ["Mo", 0.0233, 0.8246, 0.0607], ["S", 0.6928, 0.494, 0.9963], ["S", 0.6939, 0.492, 0.1252], ["Mo", 0.0248, 0.3257, 0.0621], ["S", 0.6937, 0.9945, 0.9994], ["S", 0.6942, 0.9949, 0.1278], ["O", 0.1389, 0.0819, 0.6248], ["O", 0.6099, 0.1464, 0.5926], ["Dy", 0.3093, 0.1187, 0.3802], ["O", 0.0131, 0.0267, 0.2574], ["Dy", 0.4335, 0.5844, 0.2526], ["Dy", 0.8087, 0.2268, 0.6486], ["O", 0.9787, 0.4908, 0.4789], ["Dy", 0.5605, 0.5549, 0.7073], ["O", 0.2398, 0.5514, 0.304], ["O", 0.4622, 0.3229, 0.7606], ["Dy", 0.9837, 0.096, 0.5735], ["O", 0.8009, 0.7281, 0.8505], ["Dy", 0.8079, 0.0131, 0.2858], ["Dy", 0.0418, 0.3139, 0.4799], ["O", 0.7243, 0.5329, 0.7546], ["Dy", 0.6312, 0.3731, 0.5961], ["O", 0.5237, 0.8692, 0.5742], ["O", 0.6845, 0.1077, 0.306], ["Al", 0.1131, 0.2044, 0.2792], ["O", 0.4803, 0.5604, 0.3351], ["Dy", 0.3063, 0.7727, 0.3353], ["O", 0.1072, 0.65, 0.3797], ["O", 0.7114, 0.4744, 0.4707], ["O", 0.6915, 0.8687, 0.4939], ["O", 0.5662, 0.6823, 0.7939], ["Al", 0.8348, 0.9273, 0.4456], ["O", 0.9063, 0.8144, 0.4494], ["O", 0.8114, 0.9542, 0.7933], ["Dy", 0.2728, 0.2027, 0.7034], ["Dy", 0.9094, 0.5605, 0.6986], ["Dy", 0.4465, 0.7306, 0.4916], ["O", 0.4391, 0.9391, 0.6815], ["Dy", 0.8004, 0.6793, 0.5204], ["O", 0.9795, 0.3151, 0.8627], ["O", 0.1382, 0.9157, 0.3409], ["Dy", 0.0834, 0.5733, 0.579], ["O", 0.421, 0.501, 0.8744], ["O", 0.5992, 0.8336, 0.8844], ["Dy", 0.3749, 0.6767, 0.8403], ["Al", 0.7053, 0.8109, 0.836], ["Dy", 0.0489, 0.8565, 0.6344], ["O", 0.4946, 0.9672, 0.4758], ["O", 0.2785, 0.0469, 0.4697], ["Al", 0.8113, 0.4023, 0.4414], ["Dy", 0.3764, 0.4558, 0.5821], ["Dy", 0.9657, 0.5119, 0.8356], ["O", 0.9593, 0.673, 0.2761], ["O", 0.589, 0.505, 0.2482], ["O", 0.6021, 0.8014, 0.2806], ["O", 0.8781, 0.7565, 0.6897], ["O", 0.4916, 0.7808, 0.3909], ["Al", 0.4628, 0.9698, 0.6104], ["O", 0.7202, 0.3606, 0.6743], ["Dy", 0.6213, 0.5123, 0.8375], ["Dy", 0.6173, 0.0324, 0.3933], ["O", 0.7499, 0.2217, 0.4504], ["Dy", 0.1277, 0.9055, 0.2524], ["O", 0.0448, 0.355, 0.391], ["O", 0.3095, 0.8653, 0.257], ["O", 0.0263, 0.6923, 0.778], ["O", 0.8875, 0.5923, 0.5823], ["O", 0.0053, 0.4314, 0.6496], ["Dy", 0.4877, 0.0813, 0.2719], ["Dy", 0.9509, 0.7304, 0.3717], ["O", 0.7963, 0.0299, 0.6242], ["O", 0.4889, 0.2402, 0.3214], ["Dy", 0.6734, 0.8071, 0.6069], ["O", 0.4219, 0.9937, 0.3597], ["Dy", 0.9135, 0.1881, 0.7865], ["O", 0.7253, 0.1375, 0.7361], ["O", 0.3186, 0.1116, 0.2308], ["O", 0.0907, 0.2348, 0.7367], ["Al", 0.6143, 0.7472, 0.3512], ["O", 0.2849, 0.5817, 0.5658], ["O", 0.7292, 0.392, 0.8447], ["Dy", 0.2815, 0.4332, 0.3769], ["Al", 0.5326, 0.4365, 0.4723], ["O", 0.4298, 0.8752, 0.7964], ["O", 0.3353, 0.4372, 0.6751], ["Al", 0.138, 0.6046, 0.4449], ["Dy", 0.16, 0.45, 0.7098], ["O", 0.1978, 0.2221, 0.3427], ["O", 0.4397, 0.3657, 0.4121], ["O", 0.7703, 0.942, 0.3773], ["O", 0.1893, 0.2732, 0.5377], ["O", 0.6108, 0.5681, 0.6124], ["O", 0.2526, 0.5357, 0.4513], ["O", 0.4205, 0.2629, 0.6315], ["Dy", 0.9458, 0.8344, 0.7702], ["Dy", 0.6997, 0.0745, 0.5246], ["Dy", 0.6117, 0.4554, 0.3396], ["Dy", 0.2957, 0.145, 0.5548], ["O", 0.8964, 0.8635, 0.5741], ["Al", 0.3257, 0.9295, 0.4962], ["Dy", 0.9947, 0.4299, 0.3221], ["O", 0.7404, 0.6893, 0.355], ["O", 0.91, 0.2598, 0.558], ["O", 0.5399, 0.5869, 0.5024], ["Dy", 0.6482, 0.2957, 0.7607], ["O", 0.2224, 0.7482, 0.4896], ["O", 0.9769, 0.2448, 0.279], ["O", 0.3156, 0.9532, 0.571], ["O", 0.477, 0.3291, 0.5293], ["O", 0.9306, 0.3987, 0.7591], ["O", 0.1737, 0.6369, 0.8837], ["O", 0.9346, 0.0878, 0.48], ["O", 0.8211, 0.4596, 0.371], ["O", 0.1585, 0.9659, 0.7291], ["O", 0.2575, 0.336, 0.2377], ["Dy", 0.2507, 0.8191, 0.7393], ["O", 0.5772, 0.7513, 0.6838], ["O", 0.126, 0.7123, 0.6584], ["Dy", 0.5886, 0.9094, 0.7374], ["O", 0.2373, 0.6095, 0.7695], ["H", 0.5901, 0.4503, 0.2174], ["H", 0.2319, 0.3228, 0.199], ["H", 0.8707, 0.6332, 0.2567], ["H", 0.3291, 0.2037, 0.2359], ["H", 0.0072, 0.3046, 0.8992], ["H", 0.6284, 0.9015, 0.9137], ["H", 0.1728, 0.6761, 0.9192], ["H", 0.3576, 0.4283, 0.8991]]}, "structure_after_r2scan": {"lattice_angstrom": [[11.0, 0.0, 0.0], [-5.5, 9.526, 0.0], [0.0, 0.0, 24.084]], "sites_fractional": [["Mo", 0.2082, 0.6486, 0.0638], ["S", 0.8737, 0.3129, 0.9998], ["S", 0.8754, 0.3153, 0.13], ["Mo", 0.3739, 0.9798, 0.065], ["S", 0.0391, 0.6466, 0.9993], ["S", 0.0412, 0.6476, 0.1289], ["Mo", 0.2074, 0.1469, 0.0645], ["S", 0.8721, 0.814, 0.9998], ["S", 0.8749, 0.8135, 0.1301], ["Mo", 0.3751, 0.4808, 0.0643], ["S", 0.0403, 0.1468, 0.9998], ["S", 0.0419, 0.1481, 0.1298], ["Mo", 0.5413, 0.8146, 0.065], ["S", 0.2081, 0.4801, 0.9995], ["S", 0.2084, 0.4833, 0.1286], ["Mo", 0.5415, 0.314, 0.0646], ["S", 0.2078, 0.9803, 0.9994], ["S", 0.2044, 0.9775, 0.1283], ["Mo", 0.7074, 0.6472, 0.0653], ["S", 0.3746, 0.3136, 0.9996], ["S", 0.3753, 0.3136, 0.1285], ["Mo", 0.8749, 0.9809, 0.0654], ["S", 0.5417, 0.6483, 0.0], ["S", 0.5401, 0.6475, 0.13], ["Mo", 0.7085, 0.148, 0.0656], ["S", 0.3764, 0.8157, 0.9995], ["S", 0.3737, 0.8131, 0.1297], ["Mo", 0.8739, 0.48, 0.0642], ["S", 0.5417, 0.1467, 0.0003], ["S", 0.5405, 0.1468, 0.1303], ["Mo", 0.0393, 0.8129, 0.0636], ["S", 0.707, 0.4812, 0.9995], ["S", 0.7086, 0.4803, 0.1296], ["Mo", 0.0408, 0.3139, 0.0647], ["S", 0.7089, 0.9821, 0.0008], ["S", 0.7085, 0.9812, 0.1307], ["O", 0.12, 0.0779, 0.6239], ["O", 0.5937, 0.1506, 0.5934], ["Dy", 0.3095, 0.1235, 0.3796], ["O", 0.0155, 0.0315, 0.2582], ["Dy", 0.4274, 0.5887, 0.2543], ["Dy", 0.8034, 0.2368, 0.6454], ["O", 0.97, 0.4873, 0.4816], ["Dy", 0.5566, 0.5525, 0.7076], ["O", 0.2352, 0.5534, 0.3054], ["O", 0.4612, 0.3236, 0.7534], ["Dy", 0.9566, 0.0875, 0.5778], ["O", 0.8082, 0.7493, 0.8512], ["Dy", 0.807, 0.016, 0.2855], ["Dy", 0.0283, 0.3064, 0.4832], ["O", 0.7287, 0.5416, 0.7542], ["Dy", 0.6003, 0.3596, 0.5941], ["O", 0.5157, 0.8842, 0.5712], ["O", 0.6834, 0.1097, 0.306], ["Al", 0.1129, 0.2089, 0.2809], ["O", 0.4788, 0.5665, 0.3356], ["Dy", 0.299, 0.777, 0.3368], ["O", 0.1023, 0.6489, 0.3815], ["O", 0.6986, 0.4572, 0.4853], ["O", 0.6837, 0.9036, 0.4831], ["O", 0.5711, 0.6766, 0.7928], ["Al", 0.8342, 0.9345, 0.4447], ["O", 0.8856, 0.8045, 0.4489], ["O", 0.8013, 0.9594, 0.788], ["Dy", 0.263, 0.2039, 0.7014], ["Dy", 0.91, 0.5701, 0.6949], ["Dy", 0.444, 0.7389, 0.4896], ["O", 0.4321, 0.9458, 0.6806], ["Dy", 0.8024, 0.6803, 0.5241], ["O", 0.9914, 0.3181, 0.8561], ["O", 0.1393, 0.9156, 0.3415], ["Dy", 0.1158, 0.6143, 0.5799], ["O", 0.4371, 0.5023, 0.8759], ["O", 0.5958, 0.8371, 0.8838], ["Dy", 0.3783, 0.6675, 0.8353], ["Al", 0.702, 0.8188, 0.8326], ["Dy", 0.042, 0.8562, 0.6317], ["O", 0.4721, 0.9675, 0.4712], ["O", 0.2607, 0.0446, 0.4679], ["Al", 0.8027, 0.4036, 0.4457], ["Dy", 0.3658, 0.4584, 0.5844], ["Dy", 0.9901, 0.5214, 0.8282], ["O", 0.9672, 0.6671, 0.2775], ["O", 0.5646, 0.4896, 0.2445], ["O", 0.5999, 0.8041, 0.2776], ["O", 0.8785, 0.7615, 0.6899], ["O", 0.4858, 0.782, 0.3877], ["Al", 0.4476, 0.9757, 0.6097], ["O", 0.7184, 0.375, 0.6693], ["Dy", 0.6458, 0.531, 0.8387], ["Dy", 0.6143, 0.0278, 0.3937], ["O", 0.7419, 0.2222, 0.4472], ["Dy", 0.1245, 0.9047, 0.2542], ["O", 0.0444, 0.3643, 0.3936], ["O", 0.3062, 0.867, 0.2565], ["O", 0.0262, 0.7004, 0.7767], ["O", 0.9361, 0.6515, 0.5823], ["O", 0.0076, 0.4402, 0.6393], ["Dy", 0.4868, 0.0833, 0.2727], ["Dy", 0.9449, 0.7296, 0.3732], ["O", 0.7732, 0.0213, 0.6361], ["O", 0.482, 0.2449, 0.3174], ["Dy", 0.6474, 0.8025, 0.6061], ["O", 0.4221, 0.0006, 0.3575], ["Dy", 0.908, 0.1925, 0.7806], ["O", 0.7188, 0.151, 0.7339], ["O", 0.3165, 0.1116, 0.2272], ["O", 0.08, 0.2402, 0.7288], ["Al", 0.6155, 0.753, 0.3487], ["O", 0.3153, 0.6152, 0.5689], ["O", 0.7501, 0.4064, 0.8419], ["Dy", 0.2797, 0.4404, 0.3792], ["Al", 0.5313, 0.4478, 0.4741], ["O", 0.4369, 0.8662, 0.7931], ["O", 0.33, 0.4371, 0.6755], ["Al", 0.1283, 0.5962, 0.4463], ["Dy", 0.1538, 0.458, 0.7048], ["O", 0.2001, 0.2298, 0.3437], ["O", 0.4485, 0.3772, 0.4114], ["O", 0.7703, 0.9432, 0.3741], ["O", 0.1676, 0.2835, 0.5464], ["O", 0.6059, 0.5643, 0.6123], ["O", 0.2494, 0.5351, 0.4557], ["O", 0.3973, 0.2498, 0.6271], ["Dy", 0.948, 0.8436, 0.7692], ["Dy", 0.6718, 0.081, 0.5222], ["Dy", 0.6066, 0.4595, 0.3383], ["Dy", 0.2649, 0.1448, 0.5503], ["O", 0.8666, 0.8616, 0.5754], ["Al", 0.3067, 0.927, 0.4954], ["Dy", 0.9924, 0.4355, 0.3241], ["O", 0.7436, 0.6961, 0.3459], ["O", 0.8788, 0.2354, 0.5561], ["O", 0.5565, 0.6098, 0.5001], ["Dy", 0.6531, 0.3097, 0.7581], ["O", 0.2111, 0.744, 0.4903], ["O", 0.978, 0.2508, 0.2801], ["O", 0.2962, 0.9512, 0.5703], ["O", 0.4438, 0.337, 0.528], ["O", 0.9325, 0.4057, 0.7506], ["O", 0.1869, 0.634, 0.8848], ["O", 0.9589, 0.0859, 0.479], ["O", 0.8128, 0.4719, 0.3772], ["O", 0.1597, 0.9738, 0.7317], ["O", 0.2517, 0.3373, 0.2357], ["Dy", 0.2509, 0.8271, 0.7407], ["O", 0.5548, 0.7407, 0.6831], ["O", 0.1364, 0.7208, 0.6628], ["Dy", 0.5923, 0.9213, 0.7292], ["O", 0.217, 0.6006, 0.7732], ["H", 0.5073, 0.3935, 0.2327], ["H", 0.1986, 0.3522, 0.2071], ["H", 0.8794, 0.6268, 0.2575], ["H", 0.316, 0.1993, 0.2284], ["H", 0.0393, 0.3201, 0.8897], ["H", 0.5981, 0.9253, 0.8867], ["H", 0.1884, 0.6711, 0.9209], ["H", 0.3727, 0.4243, 0.8984]]}, "definitions": "The barrier for holes is the channel's valence edge less the insulator's, and that for electrons is the insulator's conduction edge less the channel's. By our own rule, the glass's valence edge passes over one filled level for every 20 anions, which in oxides usually puts it 0.2 to 0.7 eV under the highest, and with nitrogen can put it further. Its conduction edge passes over up to as many empty levels that are spread over fewer than ten atoms.", "run_times": ["r²SCAN and HSE06 on the channel in our DFT code, 2 runs (3 to 12 atoms): 8 to 30 s each on 16 vCPUs (AMD EPYC, Intel Xeon).", "melt, quench and vibrations of the glass with PET-MAD, 6 runs (100 atoms): 2,158 to 2,478 s each on 4 vCPUs (AMD EPYC).", "r²SCAN relaxation of the glass in our DFT code, 6 runs (100 atoms): 211 to 619 s each on 16 vCPUs (AMD EPYC).", "levels of the glass in our DFT code, once with HSE06 and twice with dielectric-dependent PBE0, 6 runs (100 atoms): 226 to 355 s each on 16 vCPUs (AMD EPYC, Intel Xeon).", "melt and quench of the film with PET-MAD, 16 runs (122 atoms): 1,691 to 2,180 s each on 4 vCPUs (AMD EPYC).", "relaxation of the sheet on the film with PET-MAD and D3, 16 runs (158 atoms): 403 to 738 s each on 4 vCPUs (AMD EPYC).", "r²SCAN+rVV10 relaxation of the stack in our DFT code, 15 runs (158 atoms): 76 to 154 s each on 16 vCPUs (AMD EPYC, Intel Xeon).", "r²SCAN+rVV10 relaxation of the stack in our DFT code, with no result as it stopped with an error, 2 runs: 87 to 173 s each on 16 vCPUs (AMD EPYC)."]}